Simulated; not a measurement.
{"formula": "BaPd2O4", "space_group": "I4_1/a", "property": "magnetic ordering temperature, exchange couplings and magnons", "method": {"name": "r²SCAN linear response, with a classical Monte Carlo", "program": "The DFT code and UppASD 6.0.2"}, "notes": ["These values belong to the calculated collinear order, which may well not be the real one, and another order would have others.", "The spins are turned slightly, with all the electrons free to relax, and the energy is mapped on E = −Σ J e·e over pairs of unit vectors, so a positive J favours parallel spins.", "The Curie–Weiss temperature is much rougher than an ordering temperature, and can have the wrong sign where couplings compete.", "A coupling's neighbours are the number of such pairs that an atom of its first site has, on average.", "The remaining notes are on the crystal's structure and ground state.", "Without a U, r²SCAN can turn an insulating oxide or halide with moments into a metal.", "r²SCAN can give a metal moments that are too large, or that the real one lacks, and can choose the wrong order."], "caution": "Some of these results are doubtful; see the notes after them.", "values": {"curie_temperature_K": 233, "mean_field_temperature_K": 389, "curie_weiss_temperature_K": 389, "model_keeps_the_order": true, "magnon_bandwidth_meV": 366, "spin_wave_stiffness_meV_Å2": 268, "exchange_stiffness_pJ_per_m": 2.1, "mean_spins_with_what_they_induce_μB": {"Pd": 0.99}, "chief_couplings": [{"pair": "Pd–Pd", "distance_Å": 3.15, "neighbours": 2, "J_meV": 11.1}, {"pair": "Pd–Pd", "distance_Å": 3.41, "neighbours": 4, "J_meV": 21.7}, {"pair": "Pd–Pd", "distance_Å": 5.6, "neighbours": 8, "J_meV": -2.1}, {"pair": "Pd–Pd", "distance_Å": 6.04, "neighbours": 4, "J_meV": -3.1}, {"pair": "Pd–Pd", "distance_Å": 6.29, "neighbours": 2, "J_meV": 6.5}, {"pair": "Pd–Pd", "distance_Å": 6.29, "neighbours": 2, "J_meV": 0.3}, {"pair": "Pd–Pd", "distance_Å": 6.81, "neighbours": 2, "J_meV": 2.3}, {"pair": "Pd–Pd", "distance_Å": 6.81, "neighbours": 2, "J_meV": 1.5}, {"pair": "Pd–Pd", "distance_Å": 6.81, "neighbours": 4, "J_meV": 0.5}]}, "structure": {"origin_choice": 2, "cell": {"a": 6.293, "c": 10.314}, "sites": [["Ba", "4a", 0, 0.25, 0.125], ["Pd", "8d", 0, 0, 0.5], ["O", "16f", 0.148, 0.0128, 0.3313]], "relaxed_in": "r²SCAN", "starting_structure": "a calculated one from the Materials Project"}, "ground_state": {"method": "r²SCAN", "program": "dft", "energy_above_hull_meV_per_atom": 76, "magnetic_order": "ferromagnetic"}, "notes_on_the_results": {"notes": ["An oxide or a halide without a gap is often a false metal, whose couplings can be far from the real crystal's.", "In this calculation it is a metal. The moment on O (0.23 μB) counts as induced, and not as a spin. Induced moments are by Hirshfeld's partitioning.", "All of one atom's couplings add up to: Pd +101 meV. The model fades them out between 12 and 24 Å, and each sum is of the faded ones, though the chief couplings are given whole.", "In the model this order is stable against every small turn, so no spiral, canting or other order lies lower.", "Moments this small change their size as they turn, which the model leaves out, so the temperatures may be wrong by a factor of two or more. Couplings that oppose this order cancel 33% of those that favour it. The Monte Carlo's figure is sensitive to errors in that share.", "The magnons are from linear spin-wave theory without anisotropy. Their stiffness is the geometric mean of three principal values that run from 180 to 330 meV Å². The higher magnons would be broadened by the electrons' spin flips. The model holds these small moments at a fixed size, so its magnons may be far off.", "The response is on a k-mesh of 432 points, with a smearing of 0.1 eV.", "A metal's distant couplings converge slowly. In our test on 142 metals of up to 16 atoms, by the force theorem, a k-mesh 1.5 times as fine, with the couplings faded out by 36 Å, changed the mean-field temperature by a median 1%. It changed those stiffnesses and magnon speeds that we would give as values by a median 3%, and one in ten by over 14%, and it reversed the order's stability against small turns in 9 of the metals."]}, "run_times": {"this_property": ["r²SCAN single point (14 atoms, 75 k-points, spin-polarised, light settings): 10 s on 4 vCPUs (AMD EPYC).", "r²SCAN single point with exchange couplings (14 atoms, 432 k-points, spin-polarised): 17 min on 8 vCPUs (Intel Xeon).", "UppASD, classical Heisenberg Monte Carlo temperature scan with the model's ground state and spin waves (4 spins and 2,232 couplings per cell, supercells of some thousands of spins): 7.6 min on 2 vCPUs (AMD EPYC).", "Together these used 2.5 vCPU-hours."]}}